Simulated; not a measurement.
{"formula": "Sr3Ce3NpN8", "space_group": "R-3m", "property": "magnetic ground state among collinear orders", "method": {"name": "r²SCAN", "program": "dft", "known_error": "On compounds of Ce, Yb and the actinides in our tests, it told rightly whether a magnet has a net moment or is an antiferromagnet in 29 of 41, and gave moments to 30 of 43 that have no magnetic order."}, "notes": ["The moments are spins alone, and a site's is that within a sphere whose radius is about 0.4 of its atom's shortest bond.", "A label such as N2 counts that element's sites, in the structure's order.", "The values with spin–orbit coupling rest on a further run, with no atom moved and the spins started along c. All the others leave it out. A small change in an actinide's spin doesn't show that the coupling matters little.", "A partly filled 5f shell has several states in r²SCAN, and a calculation can end in one that is up to 0.1 eV per atom above the lowest, with another gap and another ranking of the magnetic orders.", "The moments on neptunium are the spins alone, without the orbital moment, which opposes the spin and is usually as large or larger. The real moments on neptunium, and their order, may be quite different, or they may vanish.", "r²SCAN puts the filled 5f levels of neptunium too high and the empty ones too low, so the real gap may be much wider than r²SCAN's.", "With spin–orbit coupling a gap in r²SCAN is usually too narrow, so it needn't be nearer the real one than the gap without."], "caution": "Some of these results are doubtful; see the notes after them.", "structure": {"cell": {"a": 7.157, "c": 17.935}, "sites": [["Sr", "9d", 0.5, 0, 0.5], ["Ce", "9e", 0.5, 0, 0], ["Np", "3a", 0, 0, 0], ["N", "6c", 0, 0, 0.2642], ["N", "18h", 0.151, 0.849, 0.0615]], "relaxed_in": "r²SCAN", "starting_structure": "a calculated one from the Alexandria database"}, "values": {"magnetic_order": "antiferromagnetic", "kind_of_order_is_decided_in_this_method": true, "net_moment_μB_per_formula_unit": 0.0, "site_moments_μB": {"Np": [1.1, -1.1], "N2": [0.05, -0.05]}, "with_spin_orbit": {"sizes_of_spin_moments_μB": {"Np": 0.98}}, "without_it_on_the_same_k_points": {"sizes_of_spin_moments_μB": {"Np": 1.1}}, "list_of_orders": [{"order": "the ground state's order (spins opposed in 2/3 of the Np–Np pairs at 7.16 Å and 2/3 at 7.27 Å)", "energy_meV_per_magnetic_atom": -1.9}, {"order": "spins opposed in 2/3 of the Np–Np pairs at 7.16 Å and 1/3 at 7.27 Å", "energy_meV_per_magnetic_atom": -1.7}, {"order": "spins opposed in none of the Np–Np pairs at 7.16 Å and all at 7.27 Å", "energy_meV_per_magnetic_atom": -0.9}, {"order": "parallel spins", "energy_meV_per_magnetic_atom": 0}]}, "ground_state": {"method": "r²SCAN", "program": "dft", "energy_above_hull_meV_per_atom": 7}, "notes_on_the_results": {"notes": ["By their coarse meshes of k-points, the list's energies can be several meV off.", "Spins are opposed in 2/3 of the Np–Np pairs at 7.16 Å and in 2/3 at 7.27 Å. The spins form alternating (012) layers, 5.1 Å apart. With its spins parallel, the net moment is 1.00 μB per formula unit, which counts the spin outside the spheres too. The spins lie 7.2 Å or more apart and hardly couple, so they would be paramagnetic at all but the lowest temperatures.", "This is the lowest state found from five collinear starts. The list's distances and energies, per Np, are from rougher runs with fewer k-points, on the structure relaxed from parallel spins. With the full k-points, and relaxed only where that promised a gain, this state lies 2.0 meV per Np below parallel spins. Relaxing this order promised next to no gain, so its structure is the one to which the parallel start relaxed. The list leaves out the state without moments, which lies at +485."]}}